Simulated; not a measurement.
{"formula": "CsTaI6", "space_group": "C2/c", "property": "electric field gradients and quadrupole couplings", "method": {"name": "r²SCAN+rVV10", "program": "dft", "known_error": "In our tests on 74 crystals, 83 quadrupole couplings of various elements lay typically 10% from the measured ones, and within 25% four times in five, though small ones can be far off."}, "notes": ["The gradients are for atoms at rest. Vzz is the tensor's principal value of largest size. A coupling is the size of eQVzz/h, for the isotope's tabulated quadrupole moment Q (Stone, IAEA, INDC(NDS)-0833, 2021). A site's number counts its element's sites in the structure's order.", "Spin–orbit coupling is left out, which can move the gradients at and beside Ta and I. In our tests it moved some heavy elements' by next to nothing, and Bi's in Bi₂Se₃ by over half.", "The remaining notes are on the crystal's structure and ground state.", "The gap of a halide in r²SCAN+rVV10 is typically 25 to 35% too narrow, by our tests.", "With spin–orbit coupling a gap in r²SCAN+rVV10 is usually too narrow, so it needn't be nearer the real one than the gap without."], "caution": "Some of these results are doubtful; see the notes after them.", "structure": {"cell": {"a": 13.571, "b": 7.075, "c": 13.753, "beta": 101.44}, "sites": [["Cs", "4e", 0, 0.0854, 0.25], ["Ta", "4c", 0.25, 0.25, 0], ["I", "8f", 0.0739, 0.4038, 0.8946], ["I", "8f", 0.147, 0.0693, 0.5346], ["I", "8f", 0.2124, 0.4121, 0.1712]], "relaxed_in": "r²SCAN+rVV10", "starting_structure": "a calculated one from the Materials Project"}, "values": {"sites": {"Cs": {"Vzz_1e21_V_per_m2": -0.38, "asymmetry": 0.55, "isotope": "133Cs", "quadrupole_coupling_size_MHz": 0.031, "highest_NQR_line_MHz": 0.006}, "Ta": {"Vzz_1e21_V_per_m2": -1.73, "asymmetry": 0.86, "isotope": "181Ta", "quadrupole_coupling_size_MHz": 132, "highest_NQR_line_MHz": 26.1}, "I1": {"Vzz_1e21_V_per_m2": 31.9, "asymmetry": 0.04, "Vzz_axis": "towards a neighbouring Ta", "isotope": "127I", "quadrupole_coupling_size_MHz": 530, "highest_NQR_line_MHz": 159}, "I2": {"Vzz_1e21_V_per_m2": 28.9, "asymmetry": 0.03, "Vzz_axis": "towards a neighbouring Ta", "isotope": "127I", "quadrupole_coupling_size_MHz": 482, "highest_NQR_line_MHz": 144}, "I3": {"Vzz_1e21_V_per_m2": 30.7, "asymmetry": 0.15, "Vzz_axis": "towards a neighbouring Ta", "isotope": "127I", "quadrupole_coupling_size_MHz": 510, "highest_NQR_line_MHz": 152}}}, "ground_state": {"method": "r²SCAN+rVV10", "program": "dft", "energy_above_hull_meV_per_atom": 0, "magnetic_order": "none"}, "notes_on_the_results": {"notes": ["By Löwdin's projections, I1's p orbital along the axis of Vzz holds 1.60 electrons, and the two across it 1.81 each on average; I2's p orbital along the axis of Vzz holds 1.61 electrons, and the two across it 1.79 each on average; I3's p orbital along the axis of Vzz holds 1.61 electrons, and the two across it 1.80 each on average. These counts move charge from anions to cations, so they compare only between sites with like neighbours, and to about 0.03 electron. In our tests such counts followed large changes of a gradient, but not always those of about 10%.", "Where the asymmetry is near 1, Vzz's sign and axis say little."]}, "run_times": {"this_property": ["r²SCAN+rVV10 single point with electric field gradients (16 atoms, 72 k-points): 30 s on 16 vCPUs (Intel Xeon).", "r²SCAN+rVV10 single point (16 atoms, 72 k-points): 27 s on 16 vCPUs (AMD EPYC).", "Together these used 15 vCPU-minutes."]}}